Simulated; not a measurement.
{"formula": "Y3AlN2", "space_group": "P6_3/mmc", "property": "orbital make-up of the electronic states", "method": {"name": "r²SCAN, with Löwdin's projections of the states", "program": "our DFT code", "known_error": "In our tests on 61 crystals, our DFT code and VASP agreed within 0.05 eV on a centre and 1 point on a share nine times in ten, but another choice of orbitals often changes a share by 10 to 60% of itself, and typically moves a centre by 0.1 eV, or by 0.3 for an early metal's d and 0.7 for a metal's p."}, "notes": ["Our DFT code projects the states on free atoms' orbitals, made orthogonal by Löwdin's method, and our own script averages over energy, so counts and shares are approximate.", "A shell's centre is the mean energy of the middle 80% of its filled states, over all its element's atoms, and its marks are the means around their 10% and 90% points. Its count includes its share of the bonds, so a formally empty shell has one too.", "What a shell has below the lowest energy that is counted, as in the 2s bands of N, O and F, is left out, so its count can be short.", "Energies are from the Fermi level, and states are counted down to −12 eV. A shell may have gaps between its marks, so its centre is a mean and needn't be a level. Weight in a distant band can pull a mark far out, and the centre too.", "Densities of states are of both spins, and are converged to about 5%, except beside narrow peaks and in dips. Those at the Fermi level are averaged over about 0.1 eV, so beside a steep edge they take in its tail.", "The rest of the states lies in shells that aren't named, such as most elements' outer s, or in no orbital, as between the atoms. Most metals' empty p shells aren't projected on, so their neighbours' counts and shares take in part of that weight.", "The d shell of Y is wide enough to take in part of the neighbours' states, so its weight in the filled states and at the Fermi level can be too high."], "structure": {"cell": {"a": 3.482, "c": 21.04}, "sites": [["Y", "2a", 0, 0, 0], ["Y", "4f", "1/3", "2/3", 0.1304], ["Al", "2b", 0, 0, 0.25], ["N", "4f", "1/3", "2/3", 0.5689]], "relaxed_in": "r²SCAN", "starting_structure": "a calculated one from the Open Quantum Materials Database"}, "values": {"filled_shells": {"Y 4d": {"electrons_per_atom": 1.6, "centre_eV": -2.67, "lower_mark_eV": -4.5, "upper_mark_eV": -0.3}, "Al 3p": {"electrons_per_atom": 2.2, "centre_eV": -1.43, "lower_mark_eV": -4.7, "upper_mark_eV": -0.4}, "N 2p": {"electrons_per_atom": 4.1, "centre_eV": -3.39, "lower_mark_eV": -4.4, "upper_mark_eV": -2.7}}, "states_at_the_fermi_level_per_eV_per_atom": 0.34, "mean_states_per_eV_per_atom_in_ranges_from_the_fermi_level": {"−1.5 to 0 eV": 0.41, "−0.3 to 0 eV": 0.34, "0 to 0.3 eV": 0.32, "0 to 1.5 eV": 0.35}, "shares_at_the_fermi_level_percent": {"Y 4d": 72, "Al 3p": 20, "N 2p": 3, "the rest": 6}, "states_at_the_fermi_level_per_eV_per_atom_of_its_element": {"Y 4d": 0.49, "Al 3p": 0.41, "N 2p": 0.03}}, "ground_state": {"method": "r²SCAN", "program": "our DFT code", "energy_above_hull_meV_per_atom": 121, "magnetic_order": "none"}, "notes_on_the_results": {"notes": ["Within 1.5 eV of the Fermi level the density of states, per eV and atom and averaged over about 0.1 eV, is highest (0.72) at −0.50 eV. It stays above half of that from −0.97 to −0.28 eV. Within 1.5 eV of the Fermi level it is lowest (0.18) at the lower end of that range."]}, "run_times": {"this_property": ["Our DFT code, r²SCAN single point with density of states (12 atoms, 432 k-points, 1,936-point k-mesh for the density of states): 17 s on 16 vCPUs (AMD EPYC)."]}}